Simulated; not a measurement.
{"formula": "BaCuSn2", "space_group": "Cmmm", "property": "optical response and colour of a metal", "method": {"name": "r²SCAN", "program": "dft", "known_error": "In our tests on 21 metals, its reflectance near 633 nm missed the measured one by 4 percentage points in the median, but by 19 to 28 in copper, TiN and AuAl₂, and in an earlier test by 38 in VN."}, "notes": ["The spectrum is that of independent particles, without local fields or spin–orbit coupling. The free electrons' damping isn't calculated, but taken as 0.1 eV. The transitions between bands are smeared by 0.1 eV, and their lifetimes, which would smooth peaks and dips, are left out.", "A reflectance is a flat surface's at normal incidence, and the colour is that of its mirror reflection in daylight. They and ε are means over polarisations. The film is free-standing and has that mean ε, and the sunlight is AM1.5G. The sphere is far smaller than the wavelength, and a value for a range is a mean over photon energy.", "r²SCAN puts the filled d bands of Cu too high, so any transitions from them begin too low, in a true metal by some tenths of an eV.", "The lowest plasmon is taken as the first energy at which ε₁ rises through zero with an ε₂ under 2, or under 5 if that zero is sharp. The strongest peak of energy loss can lie far higher. Over 8 eV ε₁ often grazes zero, so the plasmon can be many eV wide, and another zero could have counted. Its energy hasn't been tested against measurement."], "values": {"unscreened_plasma_energy_of_free_electrons_eV": 4.13, "least_unscreened_plasma_energy_over_polarisations_eV": 2.94, "polarisation_of_plasmon_and_onset": "along a", "lowest_plasmon_eV": 11.5, "interband_onset_eV": null, "reflectance_percent": {"450 nm": 46, "550 nm": 46, "633 nm": 49, "650 nm": 50}, "permittivity_at_633_nm": {"ε1": 1.1, "ε2": 14}, "interband_ε2": {"0.5 eV": 61, "0.75 eV": 27, "1 eV": 18, "1.25 eV": 13, "1.5 eV": 13, "2 eV": 14, "3 eV": 12, "5 eV": 6.4}, "colour_CIELAB": {"L*": 74, "a*": 2, "b*": 0, "C*": 2}, "sunlight_absorbed_by_an_opaque_piece_percent": 44, "daylight_through_a_10_nm_film_percent": 33, "width_of_hyperbolic_range_eV": 0.0, "absorption_of_a_small_sphere_in_water_um2_per_um3": {"400 to 700 nm": 20, "700 to 1350 nm": 7.6}, "mean_interband_ε2_from_800_to_2500_nm": 22}, "structure": {"cell": {"a": 4.609, "b": 19.567, "c": 4.917}, "sites": [["Ba", "4i", 0, 0.3561, 0], ["Cu", "4j", 0, 0.0723, 0.5], ["Sn", "2a", 0, 0, 0], ["Sn", "2c", 0.5, 0, 0.5], ["Sn", "4j", 0, 0.2069, 0.5]], "relaxed_in": "r²SCAN", "starting_structure": "a calculated one from the Alexandria database"}, "ground_state": {"method": "r²SCAN", "program": "dft", "energy_above_hull_meV_per_atom": 70, "magnetic_order": "none"}, "notes_on_the_results": {"notes": ["The free electrons' plasma energy is 4.13 eV (4.9 along a, 2.9 along b and 4.3 along c). The plasmon is given for light polarised along a, where the crystal conducts best. That polarisation's ε₁ first rises through zero at 1.78 eV, but with an ε₂ of 14 that is too damped to count as a plasmon. The lowest zero that is sharp, or has little loss, is the plasmon at 11.50 eV.", "For light polarised along a, the ε₂ of the transitions between bands is already over 1 at 0.3 eV, the lowest energy that is looked at, so no onset is given. A clear window, in which it stays under 1 just above the plasmon, is looked for only where the plasmon lies under 5 eV.", "At 633 nm, by axis, ε is −0.30 + 17i along a, 6.6 + 19i along b and −3.1 + 7.2i along c. Depending on the polarisation, it reflects 52% along a, 48% along b and 48% along c, a contrast of 4 points.", "The absorption of a small sphere of it in water has no strong, clear peak between 0.5 and 5 eV, but rises to 79 μm² per μm³ by 5 eV. The sphere's plasmon needs ε₁ near −3.5 and a small ε₂.", "From 1.00 eV to 3.51 eV, ε₁ is negative for one polarisation and positive for another, and that is the widest of several such stretches. But to count as hyperbolic it has to be larger in size than ε₂ in both, and no such range is 0.05 eV wide. Within that stretch it comes nearest at 1.46 eV, where ε is −5.7 + 14i along a, 9.0 + 13i along b and −9.7 + 12i along c.", "The remaining notes are on the crystal's structure and ground state.", "Another structure of this formula, one from the Materials Project in space group Cmcm, lies 44 meV per atom below the crystal."]}, "run_times": {"this_property": ["r²SCAN single point with independent-particle optics (8 atoms, 320 k-points, 160-point k-mesh for the optics, 129 bands, k·p interpolation between the k-points): 70 s on 4 vCPUs (AMD EPYC)."]}}